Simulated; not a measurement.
{"material": "Lu3BC3", "space_group": "Cmcm (63)", "method": "Plane-wave PAW DFT in our DFT code, on a perfect, fully ordered crystal, which may really be disordered, or stable only at another pressure or temperature. The main method, r²SCAN, relaxed it at 0 K within its space group, and searched its primitive cell for a lower electronic or magnetic state. Its Fermi surface is in r²SCAN, PBEsol, LAK (the meta-GGA of Lebeda, Aschebrock and Kümmel), HSE06 and r²SCAN with spin–orbit coupling, all from that structure and any moments, with no further search. Spin–orbit coupling is left out unless it's named. The interpolated bands were cut into sheets at a row of energies, for a thermal mean at 295 K, and Chambers's formula was summed over the electrons' semiclassical orbits on them, without magnetic breakdown. Except in any section on phonons, the scattering isn't calculated. Every state is assumed to have either the same mean free path λ or the same relaxation time, whose size then cancels from the weak-field Hall coefficient.", "definitions": "The Hall tensor R is that of E = (R B) × J, and is negative for electrons. Its mean is a third of its trace. The Hall density is 1/|eR|, from that mean, and counts the carriers only for a single round pocket. ρλ is the resistivity times an equal path, and its mean is that of the mean conductivity. The Hall mobility is the size of the mean R over the mean resistivity, so in an anisotropic metal it mixes directions. It's left out where the anisotropy is extreme, or puts it above the mobility for every choice of axes. The ballistic conductance is per area of the named plane. x lies along a, y in the plane of a and b, and z at right angles to both.", "tests": "Our tests, as shares of a Hall tensor's largest component (or of 0.5e-10 m³/C, if that is more), for assumed scattering: in the main method, finer meshes and sheets moved about 4,000 metals' tensors at 0 K by a median 0.3%, about one in 100 by over 10%, and the worst by 56%. Our own sum over the triangles stands in for the orbits where the usual sheets failed, where ρλ differs over tenfold between directions, or where the tensors at 0 and 295 K lie very far apart. In PBEsol, VASP with BoltzTraP2 repeated 131 cells of up to 8 atoms within a median 2.5% for equal paths and 5% for equal times, though a tenth were over about 20% off, and the worst 73%. The finer settings moved the mean transverse magnetoresistance at 100 T nm by a median 0.3% of itself and up to 20%, where it's over 0.001%. HSE06's k-mesh is twice as coarse as the others', and neither it nor the phonons' meshes were tested.", "lab_check": "Our Hall coefficients missed their lab check, which was fixed beforehand for equal paths. In 15 nonmagnetic compounds at room temperature, two of them silicides and none an aluminide, the main method's differed from the measured ones by a median 59%, with one sign wrong, and 5 of 14 elements' signs were wrong too. For equal times the compounds' differed by 57%, with no sign wrong. With the phonons' own scattering they differed by 39%, with no sign wrong, in the 14 that gave a value. Most of the measurements are of films or were read off figures, and three doubtful ones were left out. Other studies of three of our worst misses, which we looked for only afterwards, differ from those used by up to tenfold and lie nearer to ours, so these figures may overstate our errors up to twofold.", "doubts": ["Some of these results are doubtful; see the notes after them."], "with_the_phonons'_scattering": "Its phonons weren't calculated, so its stability is unchecked too.", "Hall_coefficient_at_295_K_for_assumed_scattering_1e-10_m3_C": {"r²SCAN": {"equal_mean_free_paths": {"field along a": -22.5, "field along b": -19.8, "field along c": 29.0, "mean": -4.45}, "equal_relaxation_times": {"field along a": -17.0, "field along b": -13.6, "field along c": 28.8, "mean": -0.631}}, "PBEsol": {"equal_mean_free_paths": {"field along a": -13.9, "field along b": -12.2, "field along c": 18.5, "mean": -2.54}, "equal_relaxation_times": {"field along a": -11.9, "field along b": -9.04, "field along c": 18.3, "mean": -0.86}}, "LAK": {"equal_mean_free_paths": {"field along a": -29.6, "field along b": -26.0, "field along c": 40.5, "mean": -5.06}, "equal_relaxation_times": {"field along a": -20.8, "field along b": -17.6, "field along c": 38.1, "mean": -0.09}}, "HSE06": {"equal_mean_free_paths": {"field along a": -45.1, "field along b": -41.0, "field along c": 59.9, "mean": -8.75}, "equal_relaxation_times": {"field along a": -27.6, "field along b": -28.9, "field along c": 56.2, "mean": -0.096}}, "r²SCAN with spin–orbit coupling": {"equal_mean_free_paths": {"field along a": -23.1, "field along b": -19.7, "field along c": 29.9, "mean": -4.3}, "equal_relaxation_times": {"field along a": -16.7, "field along b": -13.0, "field along c": 29.9, "mean": 0.069}}}, "its_mean_for_equal_paths": {"sign": "All 5 methods with a value have it negative, though they share that assumption.", "range_across_methods_1e-10_m3_C": 6.21, "as_percent_of_their_mean_size": 120.0, "equal_times_give_the_opposite_sign_in": ["r²SCAN with spin–orbit coupling"]}, "from_that_mean": {"r²SCAN": {"sign": "as of electrons", "Hall_density_1e22_per_cm3": 1.4, "Hall_density_per_atom": 0.194, "Hall_mobility_for_each_nm_of_path_cm2_V_s": 0.82}, "PBEsol": {"sign": "as of electrons", "Hall_density_1e22_per_cm3": 2.46, "Hall_density_per_atom": 0.34, "Hall_mobility_for_each_nm_of_path_cm2_V_s": 0.614}, "LAK": {"sign": "as of electrons", "Hall_density_1e22_per_cm3": 1.23, "Hall_density_per_atom": 0.171, "Hall_mobility_for_each_nm_of_path_cm2_V_s": 0.805}, "HSE06": {"sign": "as of electrons", "Hall_density_1e22_per_cm3": 0.713, "Hall_density_per_atom": 0.0985, "Hall_mobility_for_each_nm_of_path_cm2_V_s": 1.06}}, "by_band_in_r²SCAN_for_equal_paths": {"about": "The bands near the Fermi level, upwards in energy, but for those with next to no part. Two that a screw axis sticks together on a face of the zone count as one.", "bands": [{"percent_of_the_conductivity": 12.3, "part_of_the_mean_Hall_coefficient_1e-10_m3_C": 6.82}, {"percent_of_the_conductivity": 35.3, "part_of_the_mean_Hall_coefficient_1e-10_m3_C": 7.43}, {"percent_of_the_conductivity": 52.3, "part_of_the_mean_Hall_coefficient_1e-10_m3_C": -18.7}]}, "magnetoresistance": {"about": "The rise of the resistivity in a field, in % and to no finer than 0.001, for equal paths. It depends only on the field times the path. A mean is over fields and currents along x, y and z. These values have no lab check.", "transverse_mean": {"r²SCAN": {"100 T nm": 1.1, "1000 T nm": 39.0}, "PBEsol": {"100 T nm": 0.92, "1000 T nm": 33.0}, "LAK": {"100 T nm": 1.4, "1000 T nm": 45.0}, "HSE06": {"100 T nm": 1.6, "1000 T nm": 55.0}, "r²SCAN with spin–orbit coupling": {"100 T nm": 0.99, "1000 T nm": 37.0}}, "longitudinal_mean": {"r²SCAN": {"100 T nm": 0.17, "1000 T nm": 2.3}, "PBEsol": {"100 T nm": 0.18, "1000 T nm": 3.0}, "LAK": {"100 T nm": 0.16, "1000 T nm": 2.2}, "HSE06": {"100 T nm": 0.14, "1000 T nm": 1.8}, "r²SCAN with spin–orbit coupling": {"100 T nm": 0.11, "1000 T nm": 1.5}}, "in_r²SCAN_at_100_T_nm": {"field along x": {"current along x": 0.2, "current along y": 0.89, "current along z": 0.89}, "field along y": {"current along x": 0.37, "current along y": 0.14, "current along z": 0.82}, "field along z": {"current along x": 1.6, "current along y": 2.1, "current along z": 0.16}}}, "Fermi_surface": {"r²SCAN": {"rho_lambda_1e-16_ohm_m2": {"along a": 55.1, "along b": 53.7, "along c": 53.9, "mean": 54.2}, "mean_speed_1e5_m_s": 4.78, "ballistic_conductance_1e15_S_m2": {"(001)": 0.122, "(100)": 0.128, "(010)": 0.131, "(110)": 0.139, "(101)": 0.131, "(011)": 0.134, "(111)": 0.14}}, "PBEsol": {"rho_lambda_1e-16_ohm_m2": {"along a": 44.0, "along b": 42.3, "along c": 38.1, "mean": 41.3}, "mean_speed_1e5_m_s": 4.89, "ballistic_conductance_1e15_S_m2": {"(001)": 0.171, "(100)": 0.162, "(010)": 0.172, "(110)": 0.177, "(101)": 0.168, "(011)": 0.174, "(111)": 0.18}}, "LAK": {"rho_lambda_1e-16_ohm_m2": {"along a": 61.6, "along b": 61.1, "along c": 65.9, "mean": 62.8}, "mean_speed_1e5_m_s": 4.59, "ballistic_conductance_1e15_S_m2": {"(001)": 0.101, "(100)": 0.113, "(010)": 0.114, "(110)": 0.121, "(101)": 0.115, "(011)": 0.116, "(111)": 0.123}}, "HSE06": {"rho_lambda_1e-16_ohm_m2": {"along a": 77.6, "along b": 81.1, "along c": 91.0, "mean": 82.8}, "mean_speed_1e5_m_s": 4.73, "ballistic_conductance_1e15_S_m2": {"(001)": 0.0729, "(100)": 0.0878, "(010)": 0.0849, "(110)": 0.094, "(101)": 0.0891, "(011)": 0.0867, "(111)": 0.0947}}, "r²SCAN with spin–orbit coupling": {"rho_lambda_1e-16_ohm_m2": {"along a": 54.9, "along b": 54.5, "along c": 53.5, "mean": 54.3}, "mean_speed_1e5_m_s": 4.72, "ballistic_conductance_1e15_S_m2": {"(001)": 0.121, "(100)": 0.128, "(010)": 0.131, "(110)": 0.137, "(101)": 0.131, "(011)": 0.132, "(111)": 0.139}}}, "at_0_K": {"Hall_coefficient_1e-10_m3_C": {"r²SCAN": {"equal_mean_free_paths": {"field along a": -22.4, "field along b": -20.0, "field along c": 28.7, "mean": -4.58}, "equal_relaxation_times": {"field along a": -17.3, "field along b": -13.8, "field along c": 29.0, "mean": -0.728}}, "PBEsol": {"equal_mean_free_paths": {"field along a": -13.9, "field along b": -12.3, "field along c": 18.3, "mean": -2.63}, "equal_relaxation_times": {"field along a": -12.1, "field along b": -9.18, "field along c": 17.9, "mean": -1.13}}, "LAK": {"equal_mean_free_paths": {"field along a": -29.6, "field along b": -26.1, "field along c": 40.6, "mean": -5.05}, "equal_relaxation_times": {"field along a": -21.1, "field along b": -17.8, "field along c": 38.4, "mean": -0.185}}, "HSE06": {"equal_mean_free_paths": {"field along a": -45.7, "field along b": -41.4, "field along c": 58.9, "mean": -9.41}, "equal_relaxation_times": {"field along a": -27.8, "field along b": -29.4, "field along c": 56.2, "mean": -0.369}}, "r²SCAN with spin–orbit coupling": {"equal_mean_free_paths": {"field along a": -23.2, "field along b": -19.8, "field along c": 29.6, "mean": -4.47}, "equal_relaxation_times": {"field along a": -17.0, "field along b": -13.2, "field along c": 30.1, "mean": -0.033}}}, "largest_change_of_a_component_with_finer_meshes_and_sheets_in_r²SCAN": {"equal_mean_free_paths": {"1e-10_m3_C": 0.084, "percent_of_the_largest_component": 0.3}, "equal_relaxation_times": {"1e-10_m3_C": 0.099, "percent_of_the_largest_component": 0.3}}}, "copper_calculated_likewise": {"Hall_coefficient_at_295_K_1e-10_m3_C": {"with_the_phonons'_scattering": {"r²SCAN": -0.399, "PBEsol": -0.389, "RPBE": -0.477}, "equal_mean_free_paths": {"r²SCAN": -0.357, "PBEsol": -0.358, "LAK": -0.35, "HSE06": -0.375}, "equal_relaxation_times": {"r²SCAN": -0.452, "PBEsol": -0.453, "LAK": -0.444, "HSE06": -0.472}}, "transverse_magnetoresistance_at_100_T_nm_percent": {"r²SCAN": 0.027, "PBEsol": 0.027, "LAK": 0.027, "HSE06": 0.028}}, "structure_in_r²SCAN": {"conventional_cell": {"lengths_A": [4.9568, 4.9812, 15.6689], "angles_deg": [90.0, 90.0, 90.0]}, "primitive_vectors_A": [[2.4784, -2.4906, 0.0], [2.4784, 2.4906, 0.0], [0.0, 0.0, 15.6689]], "fractional_sites": [["Lu", 0.9207, 0.0793, 0.25], ["Lu", 0.0793, 0.9207, 0.75], ["Lu", 0.5743, 0.4257, 0.6046], ["Lu", 0.4257, 0.5743, 0.1046], ["Lu", 0.5743, 0.4257, 0.8954], ["Lu", 0.4257, 0.5743, 0.3954], ["B", 0.0, 0.0, 0.0], ["B", 0.0, 0.0, 0.5], ["C", 0.4152, 0.5848, 0.25], ["C", 0.5848, 0.4152, 0.75], ["C", 0.9163, 0.0837, 0.0888], ["C", 0.0837, 0.9163, 0.5888], ["C", 0.9163, 0.0837, 0.4112], ["C", 0.0837, 0.9163, 0.9112]]}, "notes_on_the_results": {"doubts": ["In r²SCAN its bands' parts of the mean Hall coefficient for equal paths nearly cancel, so unequal scattering could change even its sign."]}, "run_times": ["r²SCAN relaxation of the crystal, with a search for lower electronic states, in our DFT code (14 atoms): 431 s on 32 vCPUs (Intel Xeon).", "r²SCAN Fermi sheets at 295 K, with their orbits in a magnetic field, in our DFT code (14 atoms): 106 s on 16 vCPUs (AMD EPYC).", "r²SCAN Fermi sheets at 0 K, with their orbits in a magnetic field, in our DFT code, 2 runs (14 atoms): 74 to 154 s each on 16 vCPUs (Intel Xeon).", "PBEsol Fermi sheets at 295 K, with their orbits in a magnetic field, in our DFT code (14 atoms): 266 s on 16 vCPUs (Intel Xeon).", "PBEsol Fermi sheets at 0 K, with their orbits in a magnetic field, in our DFT code (14 atoms): 29 s on 16 vCPUs (AMD EPYC).", "LAK Fermi sheets at 295 K, with their orbits in a magnetic field, in our DFT code (14 atoms): 76 s on 16 vCPUs (AMD EPYC).", "LAK Fermi sheets at 0 K, with their orbits in a magnetic field, in our DFT code (14 atoms): 48 s on 16 vCPUs (AMD EPYC).", "HSE06 Fermi sheets at 295 K, with their orbits in a magnetic field, in our DFT code (14 atoms): 327 s on 16 vCPUs (Intel Xeon).", "HSE06 Fermi sheets at 0 K, with their orbits in a magnetic field, in our DFT code (14 atoms): 122 s on 16 vCPUs (AMD EPYC).", "r²SCAN with spin–orbit coupling Fermi sheets at 295 K, with their orbits in a magnetic field, in our DFT code (14 atoms): 297 s on 16 vCPUs (Intel Xeon).", "r²SCAN with spin–orbit coupling Fermi sheets at 0 K, with their orbits in a magnetic field, in our DFT code (14 atoms): 151 s on 16 vCPUs (Intel Xeon)."]}